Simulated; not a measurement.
{"formula": "Ti4Pt5Al", "space_group": "P4/mmm", "property": "magnetic ground state among collinear orders", "method": {"name": "r²SCAN", "program": "dft", "known_error": "On metals with no moment on V to Ni or in an f shell in our tests, it told rightly whether a magnet has a net moment or is an antiferromagnet in 4 of 7, gave moments to 7 of 18 that have no magnetic order, and made weak magnets' moments several times too large. Its competing phases and elements may have used any of our builds. Put on one zero, their energies agreed within 0.13 meV per atom in nine of ten, but about one magnetic run in fifty ended in another state."}, "notes": ["The moments are spins alone, and a site's is that within a sphere whose radius is about 0.4 of its atom's shortest bond.", "A label such as Ti1 counts that element's sites, in the structure's order.", "The values with spin–orbit coupling rest on a further run, with no atom moved and the spins started along c. All the others leave it out."], "caution": "Some of these results are doubtful; see the notes after them.", "structure": {"cell": {"a": 3.344, "c": 13.89}, "sites": [["Ti", "2g", 0, 0, 0.1003], ["Ti", "2g", 0, 0, 0.2978], ["Pt", "1c", 0.5, 0.5, 0], ["Pt", "2h", 0.5, 0.5, 0.2004], ["Pt", "2h", 0.5, 0.5, 0.4008], ["Al", "1b", 0, 0, 0.5]], "relaxed_in": "r²SCAN", "starting_structure": "a calculated one from the Alexandria database"}, "values": {"magnetic_order": "antiferromagnetic", "kind_of_order_is_decided_in_this_method": true, "net_moment_μB_per_formula_unit": 0.0, "site_moments_μB": {"Ti1": [0.47, -0.47], "Ti2": [0.5, -0.5], "Pt2": [0.04, -0.04]}, "with_spin_orbit": {"sizes_of_spin_moments_μB": {"Ti": 0.5}}, "without_it_on_the_same_k_points": {"sizes_of_spin_moments_μB": {"Ti": 0.51}}, "list_of_orders": [{"order": "spins opposed in all of the Ti1–Ti1 pairs at 2.80 Å, half at 3.34 Å and none of the Ti2–Ti2 pairs at 5.60 Å", "energy_meV_per_magnetic_atom": -11.8}, {"order": "spins opposed in all of the Ti1–Ti1 pairs at 2.80 Å, half at 3.34 Å and all of the Ti2–Ti2 pairs at 5.60 Å", "energy_meV_per_magnetic_atom": -11.7}, {"order": "the ground state's order (spins opposed in all of the Ti1–Ti1 pairs at 2.80 Å, none at 3.34 Å and all of the Ti2–Ti2 pairs at 5.60 Å)", "energy_meV_per_magnetic_atom": -10.6}, {"order": "parallel spins", "energy_meV_per_magnetic_atom": 0}]}, "ground_state": {"method": "r²SCAN", "program": "dft", "energy_above_hull_meV_per_atom": 107}, "notes_on_the_results": {"notes": ["By their coarse meshes of k-points, the list's energies can be several meV off.", "Spins are parallel out to 2.74 Å, and opposed in all of the Ti1–Ti1 pairs at 2.79 Å and in none at 3.34 Å. The spins form (001) layers 2.7 to 5.6 Å apart, two up and two down. DFT often gives a metal weak moments that the real one lacks, so this one's may not be real.", "This is the lowest state found from 27 collinear starts. The list's distances and energies, per Ti, are from rougher runs with fewer k-points, on the structure relaxed from parallel spins. With the two compared states relaxed and with the full k-points, this state lies 11.5 meV per Ti below parallel spins. The order that is lowest in the list has no final run to set against this one, so the pattern of the opposed spins is in doubt. The list leaves out further states, from −9.4 up."]}}